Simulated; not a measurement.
{"material": "VGe₂ on F-terminated diamond(001)", "family": "contacts to diamond", "design": {"semiconductor": "diamond", "face": "(001)", "contact": "VGe2", "termination": "F"}, "name": "VGe₂ on F-terminated diamond(001)", "semiconductor": "diamond", "semiconductor_face": "(001)", "contact": "VGe2", "contact_structure": "CrSi₂ type", "contact_space_group": "P6_222", "spin": "none, so any magnetic order is left out", "terminating_element": "F", "segregated_element": null, "method": "Periodic cells of alternating semiconductor and contact, each with two interfaces and its own orientation of the contact, which takes the strain. The learned potential PET-MAD chose each cell's endings and arrangement. Our DFT code then relaxed all but the semiconductor's middle in r²SCAN (PAW, 480 eV). The shape in which the cell was searched couldn't hold the diamond's dimers in straight rows, so after its relaxation it was doubled, its dimers were aligned, and the potential and then r²SCAN relaxed it again, on the same k-points. A barrier joins r²SCAN's Fermi level to the bulk's HSE06 band edges through the electrostatic potential in that middle, with spin–orbit coupling in the valence edge. It and the interface energy are means of the cell's two interfaces. The interface energy is against the bulk semiconductor and the strained contact, whose strain energy is the learned potential's, at the chemical potentials given, which are in the middle of any range that is left free, and against the pure element for any added atoms. That with no reservoir has each cell at the potentials that favour it least, of those that the two crystals allow. A relaxation has settled once its forces are under 0.12 eV/Å and the next step promises under 0.03 eV, or once they are under 0.35 eV/Å and two steps have gained under 0.03 eV.", "check_against_measurements": {"summary": "This method failed its comparison with measurements on such contacts. Against published hole barriers of 38 contacts on bare or terminated diamond, it was 0.62 eV off (root mean square), and 0.31 eV too high on average. The difference between two contacts or terminations was 0.66 eV off, which ties with the 0.67 eV of predicting none. Compounds and interface energies are unchecked. That comparison came before terminated faces were made to keep their order, and a rerun of most of those cases was no better. The calculated gap is 5.30 eV, against a measured 5.47 (as quoted by Baumann and Nemanich, Journal of Applied Physics 83, 2072, 1998). So these values are this method's, and aren't known to be a real contact's.", "properties": {}}, "notes": ["with one cell, the barrier is that of the arrangement found, and another search could give a different one", "the interface energy includes the added atoms' binding, against their own gas or crystal, so it can be negative", "every interface is clean and at 0 K; the search lets the outer 3 to 4 Å of each crystal mix, which for a reactive metal can take up most or all of the contact, as that may be only 11 Å thick", "the search is short and can miss the lowest arrangement, and the barriers have no image lowering or band bending", "the k-mesh is shifted to leave out the zone's centre, so states at a band's very edge aren't sampled; a negative barrier means that the Fermi level lies in the band, and its size is rough", "VASP supplied the band edges' small steps from the k-mesh to the true extrema, and the spin–orbit shift", "each face has one terminating atom for each of its outer atoms, and the search favoured arrangements that keep that layer on it under the contact"], "caution": "Some of these results are doubtful; see the notes after them.", "electron_barrier_eV": 1.37, "hole_barrier_eV": 3.92, "hse06_band_gap_eV": 5.3, "interface_energy_J_per_m2": -2.81, "interface_energy_with_no_reservoir_J_per_m2": -2.79, "values_are": "means over the cells", "cells_without_a_result": 0, "barrier_standard_error_eV": 0.23, "barrier_standard_error_is": "from the 0.23 eV by which such a contact's cells usually scatter", "chemical_potentials_against_the_elements_eV": {"C": 0.0, "V": -0.19, "Ge": -0.1}, "cells": [{"contact_face": "(10-11)", "contact_strains_percent": [5.4, -2.6], "area_angstrom2": 76.1, "formula": "C216F24Ge42V20", "electron_barrier_eV": 1.37, "hole_barrier_eV": 3.92, "interface_energy_J_per_m2": -2.81, "rough_electron_barriers_at_the_semiconductors_upper_and_lower_faces_from_the_field_in_its_middle_eV": [1.53, 1.22], "k_mesh": [6, 2, 1], "largest_force_eV_per_angstrom": 0.406, "relaxation_settled": false, "thickest_mixed_layer_angstrom": 0.0, "contact_atoms": 62, "contact_atoms_over_3.6_angstrom_from_the_semiconductors": 62, "structure_from_the_learned_potential": {"lattice_angstrom": [[-5.035, 0.0, 0.0], [-5.035, -15.106, 0.0], [-1.585, -1.973, 34.226]], "species": ["V", "V", "Ge", "Ge", "Ge", "Ge", "Ge", "V", "F", "F", "F", "F", "F", "F", "C", "C", "C", "C", "C", "C", "C", "C", "C", "C", "C", "C", "C", "C", "C", "C", "C", "C", "C", "C", "C", "C", "C", "C", "C", "C", "C", "C", "C", "C", "C", "C", "C", "C", "C", "C", "C", "C", "C", "C", "C", "C", "C", "C", "C", "C", "C", "C", "C", "C", "C", "C", "C", "C", "C", "C", "C", "C", "C", "C", "C", "C", "C", "C", "C", "C", "C", "C", "C", "C", "C", "C", "C", "C", "C", "C", "C", "C", "C", "C", "C", "C", "C", "C", "C", "C", "C", "C", "C", "C", "C", "C", "C", "C", "C", "C", "C", "C", "C", "C", "C", "C", "C", "C", "C", "C", "C", "C", "F", "F", "F", "F", "F", "F", "Ge", "Ge", "Ge", "Ge", "V", "V", "Ge", "V", "Ge", "Ge", "Ge", "Ge", "Ge", "V", "V", "V", "Ge", "Ge", "Ge", "Ge", "Ge", "Ge", "V", "V", "V", "Ge", "Ge", "Ge", "Ge", "Ge", "V", "F", "F", "F", "F", "F", "F", "C", "C", "C", "C", "C", "C", "C", "C", "C", "C", "C", "C", "C", "C", "C", "C", "C", "C", "C", "C", "C", "C", "C", "C", "C", "C", "C", "C", "C", "C", "C", "C", "C", "C", "C", "C", "C", "C", "C", "C", "C", "C", "C", "C", "C", "C", "C", "C", "C", "C", "C", "C", "C", "C", "C", "C", "C", "C", "C", "C", "C", "C", "C", "C", "C", "C", "C", "C", "C", "C", "C", "C", "C", "C", "C", "C", "C", "C", "C", "C", "C", "C", "C", "C", "C", "C", "C", "C", "C", "C", "C", "C", "C", "C", "C", "C", "C", "C", "C", "C", "C", "C", "C", "C", "C", "C", "C", "C", "F", "F", "F", "F", "F", "F", "Ge", "Ge", "Ge", "Ge", "V", "V", "Ge", "V", "Ge", "Ge", "Ge", "Ge", "Ge", "V", "V", "V", "Ge", "Ge", "Ge", "Ge", "Ge", "Ge", "V"], "cartesian_positions_angstrom": [[-3.949, -5.027, -13.093], [-2.666, -2.147, -12.706], [-5.128, -7.267, -12.35], [-1.4, -4.129, -11.832], [-0.348, -1.376, -11.453], [-2.579, -6.418, -11.167], [-3.832, -3.386, -10.907], [-4.934, -5.525, -10.565], [-2.485, -5.03, -8.304], [-2.5, -2.506, -8.321], [-5.053, -5.034, -8.365], [-5.003, -7.542, -8.347], [-2.462, -7.551, -8.308], [-5.057, -2.514, -8.307], [-2.965, -2.516, -7.042], [-2.972, 0.0, -7.048], [-4.588, 0.002, -7.031], [-4.584, -2.52, -7.031], [-2.961, -5.037, -7.028], [-4.574, -5.037, -7.038], [-2.6, -3.773, -6.239], [-2.595, -6.299, -6.237], [-4.958, -6.29, -6.253], [-2.594, -1.257, -6.25], [-4.959, -3.781, -6.248], [-4.956, -1.258, -6.239], [-3.778, -3.78, -5.259], [-3.775, -6.295, -5.263], [-1.257, -1.261, -5.426], [-3.775, -1.26, -5.26], [-6.294, -6.294, -5.425], [-1.259, -3.777, -5.426], [-3.778, -5.039, -4.406], [-3.778, -7.551, -4.408], [-3.776, -2.519, -4.408], [-3.775, 0.0, -4.407], [-1.26, -2.519, -4.495], [-6.293, -5.035, -4.495], [-5.036, -5.036, -3.561], [-5.036, -2.518, -3.561], [-2.518, -5.036, -3.561], [-2.518, -2.518, -3.561], [-2.518, 0.0, -3.561], [0.0, 0.0, -3.561], [-5.036, -3.777, -2.67], [-5.036, -1.259, -2.67], [-2.518, -3.777, -2.67], [-2.518, -1.259, -2.67], [-5.036, -6.294, -2.67], [-2.518, -6.294, -2.67], [-3.777, -6.294, -1.78], [-3.777, -3.777, -1.78], [-6.294, -6.294, -1.78], [-6.294, -3.777, -1.78], [-1.259, -1.259, -1.78], [-3.777, -1.259, -1.78], [-3.777, -5.036, -0.89], [-3.777, -2.518, -0.89], [-6.294, -5.036, -0.89], [-1.259, -2.518, -0.89], [-1.259, 0.0, -0.89], [-3.777, 0.0, -0.89], [-2.518, -7.553, 0.0], [-2.518, -5.036, 0.0], [-5.036, -7.553, 0.0], [-5.036, -5.036, 0.0], [-5.036, -2.518, 0.0], [-2.518, -2.518, 0.0], [-2.518, -6.294, 0.89], [-2.518, -3.777, 0.89], [-5.036, -6.294, 0.89], [-5.036, -3.777, 0.89], [-5.036, -1.259, 0.89], [-2.518, -1.259, 0.89], [-3.777, -1.259, 1.78], [-6.294, -6.294, 1.78], [-1.259, -1.259, 1.78], [-3.777, -6.294, 1.78], [-3.777, -3.777, 1.78], [-1.259, -3.777, 1.78], [-6.294, -7.553, 2.67], [-6.294, -5.036, 2.67], [-3.777, -7.553, 2.67], [-3.777, -5.036, 2.67], [-3.777, -2.518, 2.67], [-1.259, -2.518, 2.67], [-2.518, -2.518, 3.561], [-5.036, -7.553, 3.561], [-5.036, -2.518, 3.561], [-2.518, -7.553, 3.561], [-2.518, -5.036, 3.561], [-5.036, -5.036, 3.561], [-5.044, -6.294, 4.449], [-5.045, -3.777, 4.448], [-2.51, -1.259, 4.448], [-2.507, -3.777, 4.448], [-2.509, -6.294, 4.45], [-5.046, -1.26, 4.447], [-6.294, -6.295, 5.382], [-3.778, -1.26, 5.291], [-1.258, -3.78, 5.386], [-3.776, -3.778, 5.292], [-1.26, -1.259, 5.384], [-3.777, -6.294, 5.291], [-3.779, -0.0, 6.144], [-6.294, -5.039, 6.313], [-1.261, -2.518, 6.313], [-3.777, -2.519, 6.143], [-3.778, -7.553, 6.145], [-3.775, -5.034, 6.147], [-2.602, 0.006, 7.128], [-2.601, -2.524, 7.128], [-4.955, 0.001, 7.129], [-4.953, -5.039, 7.13], [-4.955, -2.516, 7.126], [-2.597, -5.034, 7.129], [-4.584, -6.301, 7.93], [-8.0, -6.294, 7.928], [-4.585, -3.777, 7.923], [-2.965, -3.781, 7.935], [-4.591, -1.258, 7.929], [-2.972, -1.259, 7.917], [-5.041, -6.303, 9.204], [-2.492, -6.291, 9.196], [-5.047, -3.779, 9.198], [-5.049, -1.261, 9.208], [-2.498, -3.787, 9.21], [-2.508, -1.257, 9.192], [-3.392, -7.942, 12.226], [-1.796, -2.63, 12.346], [-5.587, -4.825, 12.588], [-3.935, -1.608, 13.44], [-6.808, -6.706, 13.675], [-3.02, -3.834, 14.163], [-4.249, -6.036, 14.395], [-1.751, -0.953, 14.807], [-5.451, -3.099, 15.119], [-6.799, -5.227, 15.859], [-4.301, -0.242, 15.888], [-2.979, -2.41, 16.399], [-4.268, -6.98, 16.935], [-4.277, -4.467, 17.009], [-5.552, -1.606, 17.606], [-6.805, -6.298, 18.192], [-6.738, -3.766, 18.181], [-2.955, -0.8, 18.805], [-4.246, -2.99, 19.288], [-4.221, -5.574, 19.342], [-5.445, -0.202, 19.985], [-6.733, -4.81, 20.51], [-1.741, -2.266, 20.444], [-6.468, -12.582, -13.115], [-5.192, -9.706, -12.704], [-7.65, -14.814, -12.355], [-3.936, -11.698, -11.854], [-2.879, -8.94, -11.452], [-5.129, -13.962, -11.157], [-6.373, -10.969, -10.922], [-7.503, -13.089, -10.554], [-5.061, -12.581, -8.311], [-5.024, -10.073, -8.331], [-7.571, -12.578, -8.36], [-7.562, -15.104, -8.351], [-5.072, -15.107, -8.304], [-7.54, -10.065, -8.31], [-4.581, -10.071, -7.043], [-4.571, -7.549, -7.042], [-7.987, -7.556, -7.037], [-8.002, -10.071, -7.03], [-4.595, -12.588, -7.03], [-8.02, -12.589, -7.025], [-4.955, -11.328, -6.241], [-4.957, -13.846, -6.236], [-7.63, -13.848, -6.255], [-4.957, -8.811, -6.251], [-7.629, -11.331, -6.244], [-7.628, -8.812, -6.236], [-6.291, -11.333, -5.422], [-6.294, -13.849, -5.424], [-3.775, -8.807, -5.262], [-6.292, -8.81, -5.424], [-8.811, -13.849, -5.261], [-3.778, -11.328, -5.258], [-6.294, -12.591, -4.496], [-6.296, -15.11, -4.496], [-6.294, -10.069, -4.496], [-6.293, -7.551, -4.495], [-3.777, -10.068, -4.407], [-8.812, -12.589, -4.405], [-7.553, -12.589, -3.561], [-7.553, -10.071, -3.561], [-5.035, -12.589, -3.561], [-5.035, -10.071, -3.561], [-5.035, -7.553, -3.561], [-2.518, -7.553, -3.561], [-7.553, -11.33, -2.67], [-7.553, -8.812, -2.67], [-5.035, -11.33, -2.67], [-5.035, -8.812, -2.67], [-7.553, -13.848, -2.67], [-5.035, -13.848, -2.67], [-6.294, -13.848, -1.78], [-6.294, -11.33, -1.78], [-8.812, -13.848, -1.78], [-8.812, -11.33, -1.78], [-3.777, -8.812, -1.78], [-6.294, -8.812, -1.78], [-6.294, -12.589, -0.89], [-6.294, -10.071, -0.89], [-8.812, -12.589, -0.89], [-3.777, -10.071, -0.89], [-3.777, -7.553, -0.89], [-6.294, -7.553, -0.89], [-5.035, -15.106, 0.0], [-5.035, -12.589, 0.0], [-7.553, -15.106, 0.0], [-7.553, -12.589, 0.0], [-7.553, -10.071, 0.0], [-5.035, -10.071, 0.0], [-5.035, -13.848, 0.89], [-5.035, -11.33, 0.89], [-7.553, -13.848, 0.89], [-7.553, -11.33, 0.89], [-7.553, -8.812, 0.89], [-5.035, -8.812, 0.89], [-6.294, -8.812, 1.78], [-8.812, -13.848, 1.78], [-3.777, -8.812, 1.78], [-6.294, -13.848, 1.78], [-6.294, -11.33, 1.78], [-3.777, -11.33, 1.78], [-8.812, -15.106, 2.67], [-8.812, -12.589, 2.67], [-6.294, -15.106, 2.67], [-6.294, -12.589, 2.67], [-6.294, -10.071, 2.67], [-3.777, -10.071, 2.67], [-5.035, -10.071, 3.561], [-7.553, -15.106, 3.561], [-7.553, -10.071, 3.561], [-5.035, -15.106, 3.561], [-5.035, -12.589, 3.561], [-7.553, -12.589, 3.561], [-7.544, -13.847, 4.45], [-7.544, -11.33, 4.447], [-5.046, -8.812, 4.448], [-5.044, -11.33, 4.447], [-5.046, -13.848, 4.449], [-7.545, -8.812, 4.448], [-8.813, -13.847, 5.292], [-6.295, -8.812, 5.385], [-3.777, -11.327, 5.29], [-6.295, -11.329, 5.382], [-3.779, -8.812, 5.293], [-6.295, -13.846, 5.389], [-6.297, -7.552, 6.311], [-8.812, -12.585, 6.144], [-3.777, -10.071, 6.144], [-6.296, -10.073, 6.314], [-6.297, -15.107, 6.313], [-6.295, -12.586, 6.314], [-4.957, -7.558, 7.126], [-4.956, -10.065, 7.127], [-7.637, -7.555, 7.127], [-7.636, -12.585, 7.128], [-7.636, -10.071, 7.128], [-4.953, -12.589, 7.129], [-8.001, -13.843, 7.933], [-9.623, -13.848, 7.934], [-7.999, -11.33, 7.934], [-4.582, -11.327, 7.921], [-8.005, -8.813, 7.928], [-4.589, -8.81, 7.933], [-7.536, -13.842, 9.209], [-5.044, -13.846, 9.211], [-7.533, -11.325, 9.209], [-7.543, -8.812, 9.203], [-5.041, -11.325, 9.199], [-5.054, -8.805, 9.208], [-5.909, -15.488, 12.214], [-4.326, -10.187, 12.327], [-8.087, -12.367, 12.606], [-6.447, -9.158, 13.443], [-9.317, -14.259, 13.671], [-5.541, -11.388, 14.16], [-6.758, -13.598, 14.398], [-4.271, -8.503, 14.808], [-7.97, -10.65, 15.115], [-9.313, -12.78, 15.856], [-6.821, -7.794, 15.892], [-5.498, -9.963, 16.399], [-6.783, -14.533, 16.932], [-6.795, -12.02, 17.006], [-8.069, -9.16, 17.61], [-9.325, -13.85, 18.188], [-9.254, -11.319, 18.178], [-5.469, -8.352, 18.814], [-6.763, -10.543, 19.29], [-6.743, -13.127, 19.336], [-7.957, -7.753, 19.991], [-9.253, -12.363, 20.507], [-4.248, -9.82, 20.445]]}, "structure_relaxed_in_r2scan": {"lattice_angstrom": [[-5.035, 0.0, 0.0], [-5.035, -15.106, 0.0], [-1.604, -2.03, 35.114]], "species": ["V", "V", "Ge", "Ge", "Ge", "Ge", "Ge", "V", "F", "F", "F", "F", "F", "F", "C", "C", "C", "C", "C", "C", "C", "C", "C", "C", "C", "C", "C", "C", "C", "C", "C", "C", "C", "C", "C", "C", "C", "C", "C", "C", "C", "C", "C", "C", "C", "C", "C", "C", "C", "C", "C", "C", "C", "C", "C", "C", "C", "C", "C", "C", "C", "C", "C", "C", "C", "C", "C", "C", "C", "C", "C", "C", "C", "C", "C", "C", "C", "C", "C", "C", "C", "C", "C", "C", "C", "C", "C", "C", "C", "C", "C", "C", "C", "C", "C", "C", "C", "C", "C", "C", "C", "C", "C", "C", "C", "C", "C", "C", "C", "C", "C", "C", "C", "C", "C", "C", "C", "C", "C", "C", "C", "C", "F", "F", "F", "F", "F", "F", "Ge", "Ge", "Ge", "Ge", "V", "V", "Ge", "V", "Ge", "Ge", "Ge", "Ge", "Ge", "V", "V", "V", "Ge", "Ge", "Ge", "Ge", "Ge", "Ge", "V", "V", "V", "Ge", "Ge", "Ge", "Ge", "Ge", "V", "F", "F", "F", "F", "F", "F", "C", "C", "C", "C", "C", "C", "C", "C", "C", "C", "C", "C", "C", "C", "C", "C", "C", "C", "C", "C", "C", "C", "C", "C", "C", "C", "C", "C", "C", "C", "C", "C", "C", "C", "C", "C", "C", "C", "C", "C", "C", "C", "C", "C", "C", "C", "C", "C", "C", "C", "C", "C", "C", "C", "C", "C", "C", "C", "C", "C", "C", "C", "C", "C", "C", "C", "C", "C", "C", "C", "C", "C", "C", "C", "C", "C", "C", "C", "C", "C", "C", "C", "C", "C", "C", "C", "C", "C", "C", "C", "C", "C", "C", "C", "C", "C", "C", "C", "C", "C", "C", "C", "C", "C", "C", "C", "C", "C", "F", "F", "F", "F", "F", "F", "Ge", "Ge", "Ge", "Ge", "V", "V", "Ge", "V", "Ge", "Ge", "Ge", "Ge", "Ge", "V", "V", "V", "Ge", "Ge", "Ge", "Ge", "Ge", "Ge", "V"], "cartesian_positions_angstrom": [[-4.043, -5.074, -13.663], [-2.66, -2.16, -13.318], [-5.166, -7.321, -13.061], [-1.384, -4.061, -12.413], [-0.4, -1.304, -12.085], [-2.522, -6.378, -11.77], [-3.835, -3.402, -11.471], [-4.92, -5.575, -11.366], [-2.507, -5.036, -8.324], [-2.507, -2.512, -8.316], [-5.044, -5.047, -8.339], [-5.041, -7.549, -8.324], [-2.509, -7.552, -8.323], [-5.042, -2.526, -8.32], [-2.965, -2.516, -7.051], [-2.967, -0.0, -7.051], [-4.59, -0.001, -7.053], [-4.59, -2.518, -7.051], [-2.963, -5.039, -7.055], [-4.587, -5.036, -7.051], [-2.594, -3.779, -6.248], [-2.592, -6.296, -6.245], [-4.96, -6.295, -6.248], [-2.591, -1.258, -6.245], [-4.96, -3.778, -6.246], [-4.958, -1.259, -6.245], [-3.776, -3.779, -5.264], [-3.777, -6.296, -5.266], [-1.256, -1.259, -5.426], [-3.775, -1.259, -5.265], [-6.293, -6.294, -5.425], [-1.259, -3.776, -5.426], [-3.777, -5.038, -4.408], [-3.776, -7.552, -4.408], [-3.776, -2.519, -4.409], [-3.777, -0.0, -4.409], [-1.26, -2.517, -4.498], [-6.294, -5.035, -4.498], [-5.036, -5.036, -3.561], [-5.036, -2.518, -3.561], [-2.518, -5.036, -3.561], [-2.518, -2.518, -3.561], [-2.518, 0.0, -3.561], [0.0, 0.0, -3.561], [-5.036, -3.777, -2.67], [-5.036, -1.259, -2.67], [-2.518, -3.777, -2.67], [-2.518, -1.259, -2.67], [-5.036, -6.294, -2.67], [-2.518, -6.294, -2.67], [-3.777, -6.294, -1.78], [-3.777, -3.777, -1.78], [-6.294, -6.294, -1.78], [-6.294, -3.777, -1.78], [-1.259, -1.259, -1.78], [-3.777, -1.259, -1.78], [-3.777, -5.036, -0.89], [-3.777, -2.518, -0.89], [-6.294, -5.036, -0.89], [-1.259, -2.518, -0.89], [-1.259, 0.0, -0.89], [-3.777, 0.0, -0.89], [-2.518, -7.553, 0.0], [-2.518, -5.036, 0.0], [-5.036, -7.553, 0.0], [-5.036, -5.036, 0.0], [-5.036, -2.518, 0.0], [-2.518, -2.518, 0.0], [-2.518, -6.294, 0.89], [-2.518, -3.777, 0.89], [-5.036, -6.294, 0.89], [-5.036, -3.777, 0.89], [-5.036, -1.259, 0.89], [-2.518, -1.259, 0.89], [-3.777, -1.259, 1.78], [-6.294, -6.294, 1.78], [-1.259, -1.259, 1.78], [-3.777, -6.294, 1.78], [-3.777, -3.777, 1.78], [-1.259, -3.777, 1.78], [-6.294, -7.553, 2.67], [-6.294, -5.036, 2.67], [-3.777, -7.553, 2.67], [-3.777, -5.036, 2.67], [-3.777, -2.518, 2.67], [-1.259, -2.518, 2.67], [-2.518, -2.518, 3.561], [-5.036, -7.553, 3.561], [-5.036, -2.518, 3.561], [-2.518, -7.553, 3.561], [-2.518, -5.036, 3.561], [-5.036, -5.036, 3.561], [-5.045, -6.294, 4.451], [-5.043, -3.777, 4.451], [-2.508, -1.259, 4.451], [-2.508, -3.777, 4.45], [-2.508, -6.294, 4.451], [-5.044, -1.259, 4.45], [-6.294, -6.294, 5.391], [-3.776, -1.258, 5.293], [-1.258, -3.776, 5.39], [-3.776, -3.776, 5.294], [-1.258, -1.259, 5.39], [-3.776, -6.295, 5.293], [-3.776, -0.0, 6.147], [-6.293, -5.035, 6.317], [-1.258, -2.518, 6.317], [-3.777, -2.517, 6.146], [-3.777, -7.553, 6.146], [-3.776, -5.036, 6.146], [-2.594, 0.0, 7.129], [-2.595, -2.519, 7.129], [-4.956, 0.0, 7.132], [-4.957, -5.034, 7.131], [-4.957, -2.519, 7.131], [-2.594, -5.034, 7.13], [-4.59, -6.294, 7.939], [-8.001, -6.293, 7.936], [-4.588, -3.776, 7.941], [-2.964, -3.777, 7.938], [-4.587, -1.26, 7.938], [-2.964, -1.259, 7.933], [-5.041, -6.292, 9.206], [-2.514, -6.288, 9.203], [-5.04, -3.78, 9.208], [-5.042, -1.261, 9.204], [-2.512, -3.781, 9.206], [-2.514, -1.257, 9.2], [-3.521, -7.784, 12.508], [-1.865, -2.512, 12.536], [-5.808, -4.704, 12.921], [-3.988, -1.583, 13.667], [-6.851, -6.683, 13.956], [-2.989, -3.809, 14.465], [-4.308, -5.954, 14.691], [-1.748, -0.924, 14.988], [-5.483, -3.063, 15.363], [-6.761, -5.231, 16.141], [-4.32, -0.243, 16.152], [-2.969, -2.371, 16.676], [-4.275, -6.99, 17.194], [-4.274, -4.473, 17.197], [-5.564, -1.624, 17.845], [-6.846, -6.336, 18.46], [-6.779, -3.783, 18.452], [-2.972, -0.832, 19.041], [-4.239, -3.037, 19.524], [-4.233, -5.608, 19.614], [-5.442, -0.251, 20.244], [-6.749, -4.866, 20.787], [-1.773, -2.293, 20.677], [-6.564, -12.627, -13.661], [-5.183, -9.715, -13.317], [-7.672, -14.873, -13.057], [-3.906, -11.618, -12.417], [-2.929, -8.86, -12.081], [-5.047, -13.927, -11.752], [-6.358, -10.956, -11.466], [-7.446, -13.128, -11.358], [-5.039, -12.587, -8.325], [-5.047, -10.067, -8.318], [-7.552, -12.593, -8.342], [-7.545, -15.106, -8.323], [-5.042, -15.107, -8.321], [-7.55, -10.082, -8.321], [-4.591, -10.069, -7.052], [-4.587, -7.556, -7.051], [-7.998, -7.554, -7.055], [-8.002, -10.068, -7.052], [-4.588, -12.591, -7.054], [-8.002, -12.588, -7.052], [-4.961, -11.331, -6.248], [-4.96, -13.849, -6.245], [-7.629, -13.846, -6.247], [-4.962, -8.812, -6.244], [-7.63, -11.328, -6.247], [-7.633, -8.81, -6.243], [-6.296, -11.329, -5.426], [-6.296, -13.849, -5.426], [-3.78, -8.812, -5.262], [-6.298, -8.812, -5.427], [-8.812, -13.847, -5.264], [-3.779, -11.33, -5.265], [-6.294, -12.589, -4.499], [-6.294, -15.108, -4.498], [-6.294, -10.07, -4.498], [-6.294, -7.554, -4.498], [-3.776, -10.072, -4.408], [-8.811, -12.588, -4.408], [-7.553, -12.589, -3.561], [-7.553, -10.071, -3.561], [-5.035, -12.589, -3.561], [-5.035, -10.071, -3.561], [-5.035, -7.553, -3.561], [-2.518, -7.553, -3.561], [-7.553, -11.33, -2.67], [-7.553, -8.812, -2.67], [-5.035, -11.33, -2.67], [-5.035, -8.812, -2.67], [-7.553, -13.848, -2.67], [-5.035, -13.848, -2.67], [-6.294, -13.848, -1.78], [-6.294, -11.33, -1.78], [-8.812, -13.848, -1.78], [-8.812, -11.33, -1.78], [-3.777, -8.812, -1.78], [-6.294, -8.812, -1.78], [-6.294, -12.589, -0.89], [-6.294, -10.071, -0.89], [-8.812, -12.589, -0.89], [-3.777, -10.071, -0.89], [-3.777, -7.553, -0.89], [-6.294, -7.553, -0.89], [-5.035, -15.106, 0.0], [-5.035, -12.589, 0.0], [-7.553, -15.106, 0.0], [-7.553, -12.589, 0.0], [-7.553, -10.071, 0.0], [-5.035, -10.071, 0.0], [-5.035, -13.848, 0.89], [-5.035, -11.33, 0.89], [-7.553, -13.848, 0.89], [-7.553, -11.33, 0.89], [-7.553, -8.812, 0.89], [-5.035, -8.812, 0.89], [-6.294, -8.812, 1.78], [-8.812, -13.848, 1.78], [-3.777, -8.812, 1.78], [-6.294, -13.848, 1.78], [-6.294, -11.33, 1.78], [-3.777, -11.33, 1.78], [-8.812, -15.106, 2.67], [-8.812, -12.589, 2.67], [-6.294, -15.106, 2.67], [-6.294, -12.589, 2.67], [-6.294, -10.071, 2.67], [-3.777, -10.071, 2.67], [-5.035, -10.071, 3.561], [-7.553, -15.106, 3.561], [-7.553, -10.071, 3.561], [-5.035, -15.106, 3.561], [-5.035, -12.589, 3.561], [-7.553, -12.589, 3.561], [-7.544, -13.848, 4.451], [-7.544, -11.33, 4.45], [-5.044, -8.812, 4.451], [-5.043, -11.33, 4.451], [-5.044, -13.847, 4.451], [-7.543, -8.812, 4.45], [-8.812, -13.848, 5.294], [-6.294, -8.812, 5.391], [-3.776, -11.33, 5.294], [-6.294, -11.329, 5.39], [-3.776, -8.812, 5.293], [-6.294, -13.848, 5.391], [-6.294, -7.554, 6.317], [-8.812, -12.589, 6.146], [-3.776, -10.07, 6.147], [-6.292, -10.071, 6.317], [-6.292, -15.107, 6.318], [-6.294, -12.588, 6.317], [-4.958, -7.552, 7.13], [-4.956, -10.072, 7.131], [-7.631, -7.552, 7.13], [-7.632, -12.588, 7.13], [-7.63, -10.074, 7.13], [-4.957, -12.588, 7.131], [-8.0, -13.848, 7.937], [-9.624, -13.846, 7.94], [-8.001, -11.33, 7.94], [-4.59, -11.331, 7.942], [-8.0, -8.813, 7.933], [-4.588, -8.811, 7.935], [-7.549, -13.851, 9.204], [-5.042, -13.845, 9.206], [-7.55, -11.328, 9.207], [-7.547, -8.818, 9.2], [-5.043, -11.329, 9.21], [-5.043, -8.812, 9.201], [-6.032, -15.345, 12.504], [-4.378, -10.061, 12.546], [-8.338, -12.262, 12.912], [-6.509, -9.138, 13.668], [-9.374, -14.234, 13.956], [-5.504, -11.362, 14.466], [-6.83, -13.503, 14.684], [-4.264, -8.479, 14.992], [-7.998, -10.616, 15.368], [-9.281, -12.785, 16.142], [-6.834, -7.796, 16.154], [-5.486, -9.925, 16.678], [-6.795, -14.542, 17.19], [-6.79, -12.027, 17.198], [-8.079, -9.178, 17.846], [-9.368, -13.89, 18.461], [-9.295, -11.337, 18.453], [-5.488, -8.387, 19.043], [-6.756, -10.593, 19.525], [-6.752, -13.163, 19.614], [-7.958, -7.802, 20.241], [-9.268, -12.42, 20.789], [-4.285, -9.847, 20.679]]}}], "notes_on_the_results": {"notes": ["the relaxation of cell 1 stopped before it had settled, so those values aren't a fully relaxed interface's"]}, "run_times": ["structure search with the learned potential PET-MAD (151 atoms): 1,740 s on 16 vCPUs (AMD EPYC).", "r²SCAN relaxation in our DFT code (151 atoms): 640 s on 16 vCPUs (Intel Xeon).", "relaxation with the learned potential PET-MAD (302 atoms): 179 s on 16 vCPUs (Intel Xeon).", "r²SCAN relaxation in our DFT code (302 atoms): 3,484 s on 16 vCPUs (Intel Xeon).", "r²SCAN single point in our DFT code (302 atoms): 749 s on 16 vCPUs (Intel Xeon)."]}